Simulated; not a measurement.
{"formula": "Al5C3N", "space_group": "P6_3mc", "property": "thermal expansion", "method": {"name": "the quasi-harmonic approximation to first order (Grüneisen's relation), by finite displacements in r²SCAN", "program": "The DFT code for the forces and stresses, with our own scripts for the phonons and their sums", "known_error": "In our test of r²SCAN on 31 insulators without moments, mostly simple and all bonded in three dimensions, the mean coefficient near 300 K was typically 9% from the measured one, and nine in ten were within 20%, while the seven whose axes were compared, all uniaxial, were typically 1 × 10⁻⁶/K off along an axis and 4 at worst, which a crystal that expands more may exceed."}, "notes": ["The phonons are frozen waves at 2 special wavevectors, in supercells of up to 72 atoms, with the crystal pulled and pushed by up to 0.8%.", "The modes and the stiffness are kept as at 0 K, so above 300 K a real crystal's coefficient usually rises further than these do.", "The full quasi-harmonic approximation, which lets the crystal soften as it swells and here, as a simplification, takes each frequency as a straight line in the strain, tends to overshoot in insulators.", "The listed modes are at the volume of 0 K, and their Grüneisen parameters are for pressure from all sides. A single mode's is less sure than a group's, above all at a low frequency.", "Left out are defects, melting and other changes of phase, and any anharmonicity beyond the modes' shift with strain.", "A mean coefficient is over the directions, and at one temperature unless a range is named. The bulk moduli are Reuss's bound. Those at 0 and 300 K are the static lattice's at those temperatures' volumes, so they have only the softening that comes from swelling. The modes are grouped by frequency, and their Grüneisen parameters are weighted by heat capacity. Those, the thermal pressures and any compliances are at the volume of 0 K with zero-point motion, and the mean coefficient is the thermal pressure over three times the modulus there.", "Wavevectors q are in the reciprocal axes of the conventional cell.", "The remaining notes are on the crystal's structure and ground state.", "A real form can lie above another if it is made at high pressure or temperature. DFT can also misrank two forms, as r²SCAN puts rutile above anatase, and hcp Co above bcc.", "The gap in r²SCAN is typically 20 to 30% too narrow, by our tests."], "caution": "Some of these results are doubtful; see the notes after them.", "values": {"mean_linear_expansion_at_300_K_1e-6_per_K": 5.1, "expansion_by_axis_at_300_K_1e-6_per_K": {"a": 4.4, "b": 4.4, "c": 6.4}, "thermal_pressure_by_axis_at_300_K_MPa_per_K": {"a": 2.4, "b": 2.4, "c": 3.0}, "compliances_at_0_K_per_TPa": {"S11 + S12": 2.26, "S13": -0.35, "S33": 2.71}, "mean_linear_expansion_by_temperature_1e-6_per_K": {"100 K": null, "200 K": 3.3, "300 K": 5.1, "400 K": 6.1, "500 K": 6.7, "700 K": 7.3, "1000 K": 7.7, "1300 K": 7.9}, "mean_linear_expansion_from_300_to_1000_K_1e-6_per_K": 7.0, "fully_quasi_harmonic_expansion_at_300_K_1e-6_per_K": 5.1, "mean_gruneisen_parameter_at_300_K": 1.09, "mean_frequency_by_third_of_the_modes_cm-1": {"lowest": 231, "middle": 452, "highest": 739}, "gruneisen_parameter_by_third_of_the_modes": {"lowest": 0.8, "middle": 1.3, "highest": 1.3}, "part_of_mean_expansion_by_third_of_the_modes_1e-6_per_K": {"lowest": 1.7, "middle": 2.2, "highest": 1.2}, "thermal_pressure_at_300_K_MPa_per_K": 2.6, "zero_point_swelling_percent_of_volume": 0.89, "volume_at_300_K_Å3_per_atom": 11.41, "density_at_300_K_g_per_cm3": 2.99, "static_bulk_modulus_GPa": 176, "bulk_modulus_at_0_K_GPa": 171, "bulk_modulus_at_300_K_GPa": 170, "heat_capacity_at_constant_pressure_at_300_K_J_per_K_mol_atoms": 16.5, "specific_heat_at_300_K_J_per_g_K": 0.802, "calculated_wavevectors": [{"at": "q = (0, 0, 1/4)", "percent_of_zone": 25.0, "modes_as_cm-1_and_gruneisen_parameter": [[23, 0.3], [23, 0.3], [43, 1.3], [68, 0.3], [68, 0.3], [110, 0.1], [110, 0.1], [129, 1.4], [142, -0.1], [142, -0.1], [187, 0.32], [187, 0.32], [200, 0.05], [200, 0.05], [210, 1.39], [270, 1.42], [270, 1.42], [275, 1.32], [275, 1.32], [280, 1.44], [286, 0.89], [286, 0.89], [288, 0.9], [288, 0.9], [340, 1.44], [362, 1.44], [419, 0.91], [437, 1.0], [464, 2.29], [464, 2.29], [464, 2.29], [464, 2.29], [469, 2.13], [469, 2.13], [469, 2.13], [469, 2.13], [530, 0.76], [543, 0.8], [629, 1.07], [631, 1.06], [744, 1.32], [744, 1.32], [744, 1.32], [744, 1.32], [788, 1.31], [788, 1.31], [788, 1.31], [788, 1.31], [824, 1.12], [825, 1.11], [871, 1.05], [871, 1.05], [884, 1.11], [884, 1.11]]}, {"at": "q = (1/2, 0, 1/4)", "percent_of_zone": 75.0, "modes_as_cm-1_and_gruneisen_parameter": [[187, 0.5], [194, 0.21], [213, 1.0], [223, 1.16], [224, 1.16], [235, 0.91], [252, 1.08], [259, 1.43], [267, 0.92], [272, 0.7], [273, 1.05], [281, 0.7], [296, 1.07], [301, 0.9], [303, 0.69], [304, 0.88], [344, 1.12], [359, 1.23], [366, 0.47], [366, 0.47], [381, 0.96], [387, 1.16], [428, 1.61], [434, 1.52], [448, 0.98], [454, 2.11], [454, 2.11], [466, 0.91], [494, 1.14], [500, 2.08], [500, 2.08], [501, 1.16], [532, 1.01], [541, 0.93], [570, 1.05], [579, 0.98], [588, 1.13], [590, 1.1], [651, 1.52], [653, 1.48], [698, 1.35], [700, 1.33], [727, 1.21], [728, 1.2], [746, 1.41], [746, 1.41], [766, 1.26], [766, 1.25], [787, 1.16], [787, 1.16], [790, 1.41], [790, 1.41], [824, 1.18], [824, 1.18]]}]}, "measured": ["Measured: density 3.039 g/cm³ (X-ray density, X-ray diffraction).", "Measured: volume 11.22 Å³/atom (diffraction)."], "structure": {"cell": {"a": 3.289, "c": 21.682}, "sites": [["Al", "2a", 0, 0, 0], ["Al", "2a", 0, 0, 0.1883], ["Al", "2b", "1/3", "2/3", 0.0846], ["Al", "2b", "1/3", "2/3", 0.3028], ["Al", "2b", "1/3", "2/3", 0.8946], ["C", "2a", 0, 0, 0.0985], ["C", "2a", 0, 0, 0.3455], ["C", "2b", "1/3", "2/3", 0.9817], ["N", "2b", "1/3", "2/3", 0.218]], "relaxed_in": "r²SCAN", "starting_structure": "a measured one from the Crystallography Open Database"}, "ground_state": {"method": "r²SCAN", "program": "dft", "energy_above_hull_meV_per_atom": 55, "magnetic_order": "none"}, "notes_on_the_results": {"notes": ["As a check, a set that samples the zone more coarsely (one special wavevector, in a supercell of 36 atoms) gives a mean coefficient of 5.1 × 10⁻⁶/K and a mean Grüneisen parameter of 1.11, both at 300 K. Along an axis the two sets' coefficients differ by up to 0.6 × 10⁻⁶/K. Both sets were chosen by the learned potentials PET-OMAD and PET-MAD, which give 5.5 and 5.2 × 10⁻⁶/K for the mean coefficient at 300 K, on structures that the potentials relaxed and DFT didn't.", "At 100 K these wavevectors give a mean coefficient of 1.0 × 10⁻⁶/K, which may be far off and isn't counted as a result, since they stand poorly for the lowest modes.", "In the coarser set of wavevectors, the Grüneisen parameters of the groups of modes differ by up to 0.11, and their mean frequencies by up to 15%.", "Modes with a negative Grüneisen parameter cancel under 1% of what the rest adds to the mean coefficient. In the coarser set that share is 0%.", "In DFT the crystal has no imaginary mode at the wavevectors that were calculated for these numbers, near the volume that zero-point motion gives it. It is stable throughout the zone in the learned potentials PET-OMAD, PET-MAD and PET-OMat, on structures that the potentials relaxed and DFT didn't.", "A separate calculation of its harmonic spectrum, by frozen waves, found no imaginary mode at its own wavevectors.", "The remaining notes are on the crystal's structure and ground state.", "Another structure of this formula, one from the Materials Project in space group P6_3/mmc, lies 9 meV per atom below the crystal."]}, "run_times": {"this_property": ["The learned potential PET-OMAD, relaxation, and quasi-harmonic phonons in supercells (18-atom unit cell): 2.1 min on 4 vCPUs (Intel Xeon).", "The learned potential PET-MAD, relaxation, and quasi-harmonic phonons in supercells (18-atom unit cell): 3.0 min on 4 vCPUs (Intel Xeon).", "The learned potential PET-OMat, relaxation, and quasi-harmonic phonons in supercells (18-atom unit cell): 2.1 min on 4 vCPUs (Intel Xeon).", "r²SCAN single point (18 atoms, 200 k-points): 20 s on 4 vCPUs (AMD EPYC).", "r²SCAN single point, 25 runs (18 atoms, 200 k-points): from 13 s to 14 s (550 eV cutoff) on 4 vCPUs (AMD EPYC), summing to 5.7 min.", "r²SCAN single point, 180 runs: from 10 s (36 atoms, 56 k-points, 550 eV cutoff) to 2.5 min (72 atoms, 48 k-points, 528 eV cutoff) on 16 vCPUs, summing to 1.8 h.", "Together these used 30 vCPU-hours."]}}